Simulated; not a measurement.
{"formula": "LaGdCu2O2Se2", "space_group": "P4mm", "property": "refractive index and optical absorption", "method": {"name": "r²SCAN by independent particles, moved to HSE06's gap, without excitons, local fields, phonons or spin–orbit coupling", "program": "dft", "known_error": "We have no test on magnets, and in our tests on 54 other crystals with direct gaps over 1.2 eV, it missed the refractive index measured below the gap by 3% on average."}, "notes": ["In a magnet one shift for all transitions is crude, and those within an ion's own shell, which colour many such crystals, are missing. r²SCAN misplaces the f levels of La and Gd, so the transitions from or to them are unreliable.", "The onsets share the error of HSE06's gap. In our tests on 80 compounds of Cu or Ag, HSE06 missed the measured gap by 0.35 eV on average, and was usually too narrow.", "The remaining notes are on the crystal's structure and ground state.", "r²SCAN binds monovalent Cu in oxides too weakly against divalent Cu and the metal, by about 0.1 eV for each Cu atom in our test against measurement. So it makes Cu₂O unstable against CuO and Cu, though the real one is stable.", "The gap in r²SCAN is typically 20 to 30% too narrow, by our tests.", "r²SCAN can choose the wrong magnetic order, or give one to a crystal that really has none."], "structure": {"cell": {"a": 3.984, "c": 8.78}, "sites": [["La", "1a", 0, 0, 0], ["Gd", "1b", 0.5, 0.5, 0.2726], ["Cu", "2c", 0.5, 0, 0.6335], ["O", "2c", 0.5, 0, 0.1459], ["Se", "1a", 0, 0, 0.4628], ["Se", "1b", 0.5, 0.5, 0.8076]], "relaxed_in": "r²SCAN", "starting_structure": "a calculated one from the Open Quantum Materials Database"}, "values": {"refractive_index_at_long_wavelengths": 2.62, "electronic_permittivity": 6.86, "refractive_index_at_589_nm": 2.83, "refractive_index_at_589_nm_by_polarisation": {"across c": 2.89, "along c": 2.73}, "birefringence_at_long_wavelengths": 0.096, "birefringence_at_589_nm": 0.158, "abbe_number": null, "onset_of_direct_absorption_at_1_per_μm_eV": 2.49, "onset_above_band_gap_eV": 0.06, "onset_of_direct_absorption_at_10_per_μm_eV": 3.04, "direct_absorption_at_589_nm_per_μm": 0, "efficiency_of_an_ideal_solar_cell_0.5_μm_thick_by_direct_absorption_percent": 12.2}, "ground_state": {"method": "r²SCAN", "program": "dft", "energy_above_hull_meV_per_atom": 7, "magnetic_order": "antiferromagnetic"}, "notes_on_the_results": {"notes": ["Every transition is moved up by 0.65 eV, which makes the least direct gap 2.43 eV, as in HSE06. That is also its band gap.", "The transition across r²SCAN's least direct gap is allowed: its Kane energy 2|p|²/m is 1.91 eV, as a mean over polarisations (2.9 across c and 0.00 along c). That is summed over the 2 transitions within about 0.03 eV of the lowest.", "Some polarisation reaches 1 per μm at 2.46 eV, and at 3.01 eV all of them do, a spread of 0.55 eV. By axis, it is first reached at 2.46 eV across c and 3.01 eV along c.", "Up to 9 eV, the mean ε₂, smoothed by 0.1 eV, has peaks of 7.7 at 4.2 eV and 9.5 at 6.8 eV.", "The mean index rises by 0.2580 from 656 to 486 nm, for an Abbe number of 7.1, which doesn't count, since the crystal absorbs at or near those wavelengths.", "Sunlight (AM1.5G) offers 7.1 mA/cm² above the band gap of 2.43 eV, of which a film 500 nm thick on a mirror, with no reflection at its front, absorbs 6.2. With only the radiative loss of a perfect absorber with that gap, a film's efficiency would be 12.2%."]}, "run_times": {"this_property": ["HSE06 single point with band energies (16 atoms, 32 k-points, bands at 1 k-point, spin-polarised): 81 s on 16 vCPUs (Intel Xeon).", "r²SCAN single point with independent-particle optics (16 atoms, 150 k-points, 75-point k-mesh for the optics, 215 bands, k·p interpolation between the k-points, spin-polarised): 5.4 min on 4 vCPUs (Intel Xeon).", "r²SCAN single point with independent-particle optics (16 atoms, 150 k-points, 1 k-point for the optics, 73 empty bands, spin-polarised): 6.1 min on 4 vCPUs (Intel Xeon).", "Together these used 67 vCPU-minutes."]}}